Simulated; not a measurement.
{"material": "amorphous Si₅₇Sr₂₂Zr₁₅Al₆ oxide", "family": "silicate glasses and oxynitrides", "design": {"base": "Si", "second": "Zr", "second_percent": 15, "third": "Sr", "third_percent": 22, "fourth": "Al", "fourth_percent": 6, "nitrogen": 0}, "nominal_atomic_percent": {"Al": 2.18, "O": 63.64, "Si": 20.73, "Sr": 8.0, "Zr": 5.45}, "method": "One cell of this glass, which learned potentials quenched from the melt and DFT then relaxed. One cell's values scatter about the glass's. Springs kept the hot anions from pairing. So fast a quench leaves more disorder than a real glass has, and the composition may really crystallise or unmix. VASP then calculated the cells in r²SCAN+rVV10 at one k-point, without spin. A learned potential proposes how the ions follow a strain or a field, and directions in which it slides are pinned. That can leave one cell's modulus a fifth too high. The moduli are Voigt's averages, an upper bound. Neighbours are counted within 1.32 times the cation's usual distance to its three nearest anions, and their means are over the cations. The mean bond length averages each kind of bond's median. The formation energy is from the elements' crystals and molecules, with no correction. The electrons' responses are plain r²SCAN's. The spectrum is of independent electrons on a finer mesh, with the empty bands raised by HSE06's shift. Tauc's line is fitted where α is 30,000 to 200,000 per cm, and no gap is given where it ends well below the cells' lowest transitions. The index is at 633 nm, from ε∞ in a finite field, with that spectrum's dispersion.", "check_against_measurements": {"summary": "Against measurements on dense films and bulk glasses of oxides and oxynitrides, this method's mean error, and its root-mean-square error in a change, were: density 1% low and 5% (45 cases); Young's modulus 18% low and 21% (29 cases); index 1% high and 3% (34 cases); dielectric constant κ 3% low and 37% (76 cases); Tauc gap 13% low and 23% (31 cases, and 1 with no value). Over amorphous materials of all sorts, they were 1% high and 2% for 50 bond lengths, and 1% high and 13% for 53 coordination numbers. No formation energy or thermal conductivity was compared.", "properties": {"density": {"bar": "met", "least_change_taken_as_resolved": "12%"}, "Young's modulus": {"bar": "missed, with an error in a change of 21% (23% among films), against a bar of 11% and 64% for predicting no change", "least_change_taken_as_resolved": "26%"}, "refractive index": {"bar": "missed, with an error in a change of 4.1% among films, against a bar of 3.5% and 19% for predicting no change", "least_change_taken_as_resolved": "7%"}, "dielectric constant κ": {"bar": "missed, with an error in a change of 37% (45% among films), against a bar of 15% and 90% for predicting no change", "least_change_taken_as_resolved": "57%"}, "Tauc gap": {"bar": "missed, with an error in a change of 23%, against a bar of 9% and 39% for predicting no change", "least_change_taken_as_resolved": "26%"}, "mean bond length": {"bar": "missed, with an error in a change of 2.7% among films, against a bar of 2% and 22% for predicting no change", "least_change_taken_as_resolved": "4%"}, "mean coordination number": {"bar": "missed, with an error in a change of 13% (15% among films), against a bar of 10% and 69% for predicting no change", "least_change_taken_as_resolved": "17%"}}}, "atoms_in_the_cell": {"Al": 2, "O": 63, "Si": 21, "Sr": 8, "Zr": 5}, "density_g_per_cm3": 3.374, "youngs_modulus_gpa": 60.862, "mean_coordination": 4.833, "mean_bond_length_angstrom": 2.021, "formation_energy_ev_per_atom": -3.173, "bulk_modulus_gpa": 53.317, "shear_modulus_gpa": 23.234, "failures": [], "structure_from_the_learned_potential": {"cubic_cell_side_angstrom": 11.235, "positions_angstrom": {"Al": [[5.4, 9.84, 4.867], [2.282, 1.958, 1.955]], "O": [[7.879, 10.31, 10.558], [0.542, 7.096, 7.517], [9.983, 2.794, 5.501], [1.743, 0.293, 8.327], [6.378, 2.243, 4.159], [1.226, 2.728, 7.263], [8.768, 4.792, 8.421], [7.709, 6.889, 10.471], [7.99, 6.335, 1.828], [3.841, 1.742, 1.168], [6.308, 6.121, 8.479], [3.652, 3.059, 7.475], [8.464, 8.018, 3.818], [3.142, 2.251, 5.129], [10.121, 0.308, 0.088], [5.377, 5.747, 2.117], [4.181, 6.277, 10.501], [6.3, 9.533, 3.312], [8.605, 9.531, 6.133], [4.118, 1.107, 9.651], [1.895, 7.373, 5.316], [7.073, 4.565, 6.451], [8.843, 4.915, 4.414], [2.218, 0.656, 3.107], [2.268, 3.504, 2.722], [4.997, 8.463, 5.924], [0.762, 4.801, 1.018], [8.534, 2.339, 10.101], [6.524, 3.502, 8.798], [8.162, 0.725, 7.294], [0.811, 1.702, 1.089], [6.294, 10.856, 6.04], [6.005, 2.226, 11.059], [0.405, 1.898, 9.835], [1.089, 8.521, 1.03], [1.597, 8.56, 9.559], [9.734, 5.586, 0.096], [8.705, 2.614, 3.075], [8.457, 6.862, 6.194], [3.518, 10.025, 7.283], [1.858, 0.138, 5.671], [2.105, 4.69, 5.84], [7.197, 0.777, 2.13], [7.33, 4.355, 0.125], [6.093, 8.333, 0.785], [2.76, 3.445, 10.456], [1.449, 5.994, 9.508], [1.354, 10.74, 10.96], [4.376, 7.919, 2.963], [8.937, 9.505, 1.421], [10.6, 8.034, 5.239], [1.012, 5.743, 3.61], [4.128, 10.941, 4.389], [2.813, 6.18, 1.611], [10.827, 3.77, 3.051], [10.437, 9.123, 10.448], [3.201, 7.436, 7.801], [3.616, 5.71, 4.083], [6.538, 6.202, 4.472], [8.34, 0.403, 4.562], [5.319, 8.755, 8.656], [0.952, 9.423, 6.845], [5.222, 10.942, 0.321]], "Si": [[0.832, 9.18, 10.849], [8.956, 8.168, 5.321], [2.019, 10.615, 7.085], [7.723, 5.624, 5.356], [4.305, 8.599, 7.36], [7.21, 4.867, 8.09], [2.47, 3.194, 6.352], [3.992, 6.387, 2.643], [4.711, 1.205, 11.147], [9.34, 10.117, 11.211], [0.4, 0.831, 11.04], [2.181, 5.872, 4.754], [8.172, 5.801, 0.324], [7.926, 11.029, 6.011], [7.166, 3.084, 10.265], [7.629, 1.445, 3.534], [0.992, 4.468, 2.569], [1.805, 7.263, 8.602], [0.676, 8.011, 6.162], [9.635, 3.491, 4.159], [2.874, 0.703, 4.574]], "Sr": [[3.241, 9.756, 1.926], [6.377, 10.993, 8.857], [5.732, 3.418, 2.136], [10.33, 7.352, 2.226], [9.956, 2.44, 7.845], [9.85, 6.71, 9.138], [5.76, 2.372, 6.403], [9.99, 3.179, 0.682]], "Zr": [[6.562, 7.404, 2.865], [5.741, 7.305, 10.071], [2.482, 5.271, 11.062], [6.882, 10.149, 1.344], [2.389, 2.144, 8.95]]}}, "structure_relaxed_by_dft": {"cubic_cell_side_angstrom": 11.139, "positions_angstrom": {"Al": [[5.296, 9.871, 4.757], [1.817, 1.801, 1.748]], "O": [[7.727, 9.597, 10.239], [0.621, 6.993, 7.492], [10.356, 2.77, 5.228], [1.923, 0.329, 8.302], [6.152, 2.2, 4.158], [1.243, 2.747, 7.153], [8.889, 4.453, 8.56], [8.02, 6.627, 10.61], [8.078, 6.291, 2.022], [3.186, 1.106, 0.896], [6.721, 6.249, 8.428], [3.634, 3.155, 7.273], [8.339, 8.126, 3.934], [3.049, 2.355, 4.891], [9.828, 0.081, 10.518], [5.355, 5.801, 2.138], [4.588, 6.267, 10.331], [6.286, 9.623, 3.26], [8.464, 9.59, 6.227], [4.248, 1.201, 9.44], [1.773, 7.332, 5.133], [7.265, 4.467, 6.547], [9.088, 5.002, 4.565], [1.868, 0.73, 3.113], [2.125, 3.487, 2.182], [5.131, 8.438, 5.801], [0.874, 5.189, 0.641], [7.495, 1.837, 10.309], [6.323, 3.707, 8.943], [8.004, 0.938, 7.203], [0.327, 1.407, 0.948], [6.152, 10.923, 5.929], [5.241, 2.608, 0.256], [0.398, 1.904, 9.581], [1.045, 8.616, 1.193], [1.725, 8.142, 9.7], [9.508, 4.715, 0.447], [8.514, 2.808, 3.247], [8.388, 6.875, 6.246], [3.67, 10.009, 7.134], [1.864, 0.225, 5.689], [1.959, 4.706, 5.633], [7.332, 0.899, 2.086], [7.009, 4.283, 0.388], [6.228, 8.236, 0.948], [2.814, 3.383, 10.415], [1.897, 5.656, 9.139], [1.189, 10.537, 10.607], [4.379, 8.001, 3.089], [8.941, 9.591, 1.317], [10.483, 8.133, 5.315], [0.939, 5.736, 3.302], [3.972, 10.909, 4.177], [2.923, 6.514, 1.379], [10.702, 3.761, 2.699], [10.382, 8.654, 10.375], [3.304, 7.453, 7.622], [3.474, 5.632, 3.831], [6.586, 5.973, 4.479], [8.265, 0.52, 4.548], [5.445, 8.727, 8.565], [1.111, 9.328, 6.891], [5.318, 10.981, 0.29]], "Si": [[0.835, 8.956, 10.797], [8.838, 8.216, 5.451], [2.153, 10.555, 7.053], [7.808, 5.569, 5.416], [4.468, 8.579, 7.263], [7.368, 4.811, 8.204], [2.416, 3.251, 6.179], [3.983, 6.549, 2.545], [4.46, 1.194, 11.048], [9.207, 9.721, 10.853], [0.211, 0.702, 10.625], [2.032, 5.849, 4.516], [8.133, 5.485, 0.617], [7.779, 11.06, 5.975], [6.548, 3.105, 10.477], [7.496, 1.563, 3.554], [0.868, 4.557, 2.116], [1.976, 7.103, 8.457], [0.692, 7.962, 6.176], [9.74, 3.577, 4.048], [2.722, 0.771, 4.463]], "Sr": [[3.157, 9.783, 1.902], [6.434, 11.05, 8.902], [4.823, 3.532, 2.707], [10.253, 7.589, 2.459], [9.986, 2.413, 7.524], [10.409, 5.853, 9.732], [5.794, 2.414, 6.514], [9.174, 2.378, 0.894]], "Zr": [[6.581, 7.361, 2.951], [6.173, 7.388, 10.016], [2.879, 5.3, 10.852], [6.882, 10.133, 1.375], [2.427, 2.223, 8.819]]}}, "run_times": ["melt and quench on the learned potential PET-MAD-S 1.6 (with VASP's single points, to correct its pressure), 6 runs (99 to 102 atoms): 4,795 to 7,086 s each on 4 vCPUs (AMD EPYC).", "r²SCAN+rVV10 relaxation in VASP, 6 runs (99 to 102 atoms): 499 to 1,974 s each on 16 vCPUs (AMD EPYC, Intel Xeon).", "r²SCAN response to a field in VASP, 4 runs (99 to 102 atoms): 1,049 to 1,741 s each on 16 vCPUs (AMD EPYC, Intel Xeon).", "r²SCAN+rVV10 force constants in VASP, 4 runs (99 to 102 atoms): 437 to 867 s each on 16 vCPUs (AMD EPYC, Intel Xeon).", "r²SCAN+rVV10 elastic constants in VASP, 5 runs (99 to 102 atoms): 539 to 964 s each on 16 vCPUs (AMD EPYC).", "HSE06 levels in VASP, 4 runs (99 to 102 atoms): 171 to 280 s each on 16 vCPUs (AMD EPYC, Intel Xeon).", "r²SCAN optical spectrum in VASP, 4 runs (99 to 102 atoms): 477 to 902 s each on 16 vCPUs (AMD EPYC, Intel Xeon).", "r²SCAN+rVV10 elastic constants in VASP, with no result: 694 s on 16 vCPUs (Intel Xeon)."]}